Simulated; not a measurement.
{"formula": "CoIr5", "space_group": "P-62m", "property": "altermagnetism and spin splitting", "method": {"name": "r²SCAN", "program": "dft", "known_error": "Its classing of a given order agreed with a second analysis for all 137 antiferromagnets in our tests, so it is as sure as the calculated order and structure."}, "notes": ["The values leave out spin–orbit coupling.", "The remaining notes are on the crystal's structure and ground state.", "r²SCAN puts the magnetic metals Cr, Fe and Co too low in energy beside many of their compounds, so one that has been made can seem unstable, most of all where that element is among its competing phases.", "A non-collinear magnetic order, of which none was calculated, may be lower.", "r²SCAN can give a metal moments that are too large, or that the real one lacks, and can choose the wrong order."], "caution": "The crystal's structure or ground state is in some doubt; see the notes after the results.", "values": {"is_altermagnet": false, "largest_spin_moment_within_a_sphere_μB": 2.07}, "structure": {"cell": {"a": 4.688, "c": 4.347}, "sites": [["Co", "1a", 0, 0, 0], ["Ir", "2c", "1/3", "2/3", 0], ["Ir", "3g", 0.329, 0, 0.5]], "relaxed_in": "r²SCAN", "starting_structure": "a calculated one from the Alexandria database"}, "ground_state": {"method": "r²SCAN", "program": "dft", "energy_above_hull_meV_per_atom": 66, "magnetic_order": "antiferromagnetic"}, "notes_on_the_results": {"notes": ["In the calculated order, spins are opposed in all of the Co–Co pairs at 4.35 Å and in 2/3 at 4.69 Å. The real crystal's pattern can be another.", "It isn't an altermagnet, since a translation takes one spin's atoms to the other's, which makes the two spins' bands the same at every k-point. None of the orders that were searched is one.", "The remaining notes are on the crystal's structure and ground state.", "Another structure of this formula, one from Alexandria in space group Cmmm, lies 51 meV per atom below the crystal."]}}